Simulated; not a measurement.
{"subject": "A step of wet etching: the Zn–S bond of Zn(OH)(H₂O)₂–SH, attacked in water by H₂O₂, as an oxidant, with 3 further water molecules", "context": "The cluster is a free molecule that stands for one site of ZnS, with no lattice to hold it. A metal starts with at most four neighbours here, fewer than it has in many solids, and so may react far more easily than its film. Its levels include its uptake of water, which is taken to be fast, so they aren't like for like with a nonmetal's. It can take up only the case's own few waters, which it shares with any second metal, so it may still have too few. The etchant is met in peroxide baths. Clusters and etchants are crossed systematically, so this needn't be a workable etch, and one step's rate isn't a film's etch rate.", "cluster_smiles": "[OH][Zn:1](<-[OH2])(<-[OH2])[SH:2]", "etchant_smiles": "[OH:3][OH:4]", "numbered_atoms": "1 is the centre, 2 leaves it, and 3 or an atom like it attacks, and parts from 4. Protons on N, O, S and halogens are free to move, so the names are of the starting forms.", "total_charge": 0, "method": {"search": "A learned potential (OrbMol-v2), with a correction for the solvent that we fitted to DFT, searched at random for the complexes, intermediates and saddles, with protons passing directly or by way of the other molecules. It kept only paths on which the named etchant breaks the named bond, though a water may bind the centre too, and which leave the cluster's other bonds whole. So an attack by another of the molecules, on another bond or on a capping group may be faster. Most of that search ran on a quicker network that we taught to copy the potential, which then refined the lowest. A second search tried more of the waters on each metal, and other ways of sharing them and their protons, at the minima and saddles of the likelier paths, and a third did so again at those that then seemed to decide the barrier. DFT converged those that seemed clearly lower, and ωB97M-V chose among them. B3LYP-D4 binds each of a metal's ligands about 10 kJ/mol more weakly than ωB97M-V. That, and its liking for H₃O⁺, were then allowed for in choosing those forms, the paths and the side wells. A further search sought only a 1,2-shift, in which the oxidant's O binds one end of the bond, and the other end moves on to it as the oxidant splits. All structures are closed shells, so no path by way of radicals, or of the solid's own electrons and holes, was searched.", "structures_and_vibrations": "B3LYP-D4 in PySCF, in a C-PCM continuum of water with SMD's radii (but at least 2 Å for metals), then converged the lowest candidates, followed each saddle downhill to both its ends by relaxations in short steps, and gave the vibrations, by differences of its forces. Its basis is def2-SVP on H to F, and def2-TZVP on heavier atoms without the main groups' f functions, with diffuse functions on N, chalcogens and halogens. Every structure, vibration and energy here is from DFT or beyond. ", "energies": "Final energies are single points by PySCF, in the def2-TZVPD basis with density fitting, in SMD's continuum of water at 25 °C, with SMD18's radii for Br and I and at least 2 Å for each metal. Elements past Kr have def2's scalar-relativistic core potentials, and there is no other relativity, no spin–orbit coupling and no counterpoise correction. The second continuum is C-PCM, with 1.2 times the van der Waals radii (1.32 Å for H, and at least 2.4 Å for metals) and no surface tensions. The values in a vacuum are on the same structures. There most ions with two or more negative charges don't bind their last electrons, which only the basis holds in. CCSD(T) is a composite estimate of its basis limit in a vacuum, with ωB97M-V's solvation energy added: Hartree–Fock in quadruple zeta, MP2's correlation extrapolated from triple and quadruple zeta (both by PySCF), and Psi4's DLPNO-CCSD(T) less its local MP2 in triple zeta, with its normal cut-offs, but for a tight one on pairs and looser ones on triples. The bases are jun-cc-pV(n+d)Z for H, B to F and Al to Cl, cc-pwCVnZ for the d block, and aug-cc-pwCVnZ less its highest diffuse shell for the heavier p block, with core potentials from Cu on. The d block's outer cores and the heavier p block's d shells are correlated, and other cores are frozen. On 14 small reactions of ours, the local approximation was 0.014 eV (0.6% of their mean size) from canonical CCSD(T) on average, and at most 0.04 eV (3%), and bound every complex a little too weakly.", "charges_and_bond_orders": "Charges, Wiberg's bond orders (both in intrinsic atomic orbitals) and frontier levels are ωB97M-V's in SMD. Atoms are numbered by their lines in that point's own structure, and angles are in degrees.", "free_energies": "A free energy adds to each method's energy the zero-point and thermal terms of a rigid rotor and harmonic oscillator, with Grimme's free-rotor entropy for soft modes, at 1 mol/L. Each state is the lowest arrangement that was found for it, with no symmetry number or entropy of conformers, so values are for one bond. Changes of conformer and of hydrogen bonds, the moves of protons away from an intermediate's centre or within the reactants' and products' complexes, and a metal's uptake of water are all taken to be fast.", "barriers_and_rates": "The barrier is the largest rise in free energy along the path, from the separate reactants, their complex, or any intermediate that is reached before that rise's top. B3LYP-D4, with estimated thermal terms, judges which minima off the path are so reached. But where such a minimum seemed deep enough to raise the barrier, and its way in lay within about 30 kJ/mol of that top, ωB97M-V at 25 °C settles it for all methods. Every method's barrier is along the path that is lowest by ωB97M-V, which needn't be its own lowest. Rates are Eyring's, with no tunnelling or recrossing. The continuum is that of pure water at 25 °C at every temperature, which is a rough stand-in for a hot or concentrated bath, and its own entropy is counted in the energy. Bringing molecules together costs a gas's entropy here, so a barrier from the separate reactants probably grows too fast with temperature, by roughly 15 kJ/mol in 100 K, and these rates give no reliable activation energy."}, "known_errors": "These calculations missed their check against measurements, in every method. On 31 measured rates of molecules in water, ωB97M-V's barriers are 13 kJ/mol (17%) off on average, which is over a hundredfold in rate. It orders 49 of 53 clearly different pairs of molecules' rates rightly, but its differences are about as far off as the measured ones are large. Against 19 etch rates of Si, Ge and their compounds, each taken as one site's barrier, it's 27 kJ/mol (30%) off, and orders only 16 of 21 clear pairs rightly, so it doesn't predict selectivities. Its 22 activation energies are 30 kJ/mol (51%) too low on average. No molecule tested an oxidation, fluoride's attack on Si, or any bond of Si or Ge but Si–O, and nothing tested HfO₂, ZrO₂, a low-k film or any III–V compound but AlN. For metals, ωB97M-V's barriers are 15 kJ/mol (29%) too low on average for eight exchanges on dissolved Al and Ga. Against nine etch rates of metals' oxides they are 44 (54%) too low, and order only 8 of 14 clear pairs rightly. In our oxidations by peroxides, ωB97M-V is on average 14 kJ/mol (about 12% of the barrier) above CCSD(T) at 100 highest saddles whose O–O is over 1.7 Å, by up to 49, but on average level with it at 292 shorter ones. So a barrier with a long O–O is probably too high, and its choice between two mechanisms with unlike O–O lengths is unreliable. The products' complex is the lowest oxidised form that was found, which may lie further steps beyond the last saddle. In our own tests, three new searches in place of the one, with an earlier and less thorough way of following them up, moved 102 barriers by 4 kJ/mol (6%) on average, 13 of them by over 10, and by at most 26. Converging and vibrating the structures again in a triple-zeta basis on every atom moved 21 smaller cases' barriers by 1.2 kJ/mol (1.4%) on average, and by at most 4. The forces leave out the grid's response. Adding it, on a finer grid, moved 34 structures' free energies by 0.3 kJ/mol on average (0.4% of a typical barrier), and by at most 3.", "separate_reactants": {"about": "The zero of every level is the cluster alone at 1 mol/L, and the etchant together with its waters at 1 mol/L, each in the continuum. Its metal has taken up no more water there, so the other levels include any that it then binds.", "cluster": {"centre": "Zn2", "centre's_charge": 1.46, "centre's_neighbours": [{"atoms": "Zn2–S5", "group": "SH, which leaves", "length_ang": 2.273, "bond_order": 0.38, "charge": -0.83, "hydrogen_bonds_accepted": 0}, {"atoms": "Zn2–O1", "group": "OH", "length_ang": 1.907, "bond_order": 0.23, "charge": -1.22, "hydrogen_bonds_accepted": 0, "angle_from_the_leaving_atom": 132}, {"atoms": "Zn2–O3", "group": "OH₂", "length_ang": 2.135, "bond_order": 0.09, "charge": -0.81, "hydrogen_bonds_accepted": 0, "angle_from_the_leaving_atom": 114}, {"atoms": "Zn2–O4", "group": "OH₂", "length_ang": 2.138, "bond_order": 0.09, "charge": -0.81, "hydrogen_bonds_accepted": 0, "angle_from_the_leaving_atom": 108}], "highest_filled_eV": -8.79, "lowest_empty_eV": 0.65}, "etchant_with_its_waters": {"molecules": "H₂O₂ + 3 H₂O", "highest_filled_eV": -10.452}}, "mechanism": "oxidation in several steps", "lowest_path_found": [{"point": "the reactants' complex", "molecules": "ZnH₆SO₃ + H₂O₂ + 3 H₂O", "free_energy_at_25_C_kJ_per_mol": {"ωB97M-V": -3.8, "PBE0-D3(BJ)": -13.7, "r²SCAN-D4": -17.4, "LC-ωPBE-D3(BJ)": -1.1, "ωB97M-V in C-PCM": -20.3}, "energy_without_thermal_terms_by_ωB97M-V_kJ_per_mol": -84.3, "centre": "Zn2", "centre's_charge": 1.46, "centre's_neighbours": [{"atoms": "Zn2–S5", "group": "SH, which leaves", "length_ang": 2.274, "bond_order": 0.39, "charge": -0.83, "hydrogen_bonds_accepted": 0}, {"atoms": "Zn2–O1", "group": "OH₂", "length_ang": 2.092, "bond_order": 0.11, "charge": -0.85, "hydrogen_bonds_accepted": 0, "angle_from_the_leaving_atom": 116}, {"atoms": "Zn2–O3", "group": "OH₂", "length_ang": 2.112, "bond_order": 0.1, "charge": -0.85, "hydrogen_bonds_accepted": 0, "angle_from_the_leaving_atom": 111}, {"atoms": "Zn2–O4", "group": "OH", "length_ang": 1.956, "bond_order": 0.19, "charge": -1.02, "hydrogen_bonds_accepted": 2, "angle_from_the_leaving_atom": 128}]}, {"point": "saddle 1", "what": "Between the two ends of its descents, Zn2–O7 forms and H24 moves from O7 to O10.", "unstable_mode_per_cm": "168i", "that_mode_mostly_changes": ["O10–H24", "O7–H24"], "free_energy_at_25_C_kJ_per_mol": {"ωB97M-V": 26.9, "PBE0-D3(BJ)": 19.2, "r²SCAN-D4": 7.0, "LC-ωPBE-D3(BJ)": 30.0, "ωB97M-V in C-PCM": 11.3}, "energy_without_thermal_terms_by_ωB97M-V_kJ_per_mol": -41.8, "centre": "Zn2", "centre's_charge": 1.47, "centre's_neighbours": [{"atoms": "Zn2–S5", "group": "SH, which leaves", "length_ang": 2.281, "bond_order": 0.37, "charge": -0.84, "hydrogen_bonds_accepted": 0}, {"atoms": "Zn2–O1", "group": "OH₂", "length_ang": 2.094, "bond_order": 0.12, "charge": -0.84, "hydrogen_bonds_accepted": 0, "angle_from_the_leaving_atom": 122}, {"atoms": "Zn2–O3", "group": "OH₂", "length_ang": 2.154, "bond_order": 0.1, "charge": -0.84, "hydrogen_bonds_accepted": 0, "angle_from_the_leaving_atom": 106}, {"atoms": "Zn2–O4", "group": "OH₂", "length_ang": 2.076, "bond_order": 0.12, "charge": -0.85, "hydrogen_bonds_accepted": 0, "angle_from_the_leaving_atom": 125}, {"atoms": "Zn2–O7", "group": "OH(O)", "length_ang": 2.364, "bond_order": 0.06, "charge": -0.53, "hydrogen_bonds_accepted": 0, "angle_from_the_leaving_atom": 95}], "other_changing_bonds": [{"atoms": "O7–H24", "length_ang": 1.113, "bond_order": 0.52}, {"atoms": "O10–H24", "length_ang": 1.335, "bond_order": 0.33}]}, {"point": "intermediate 1", "what": "an intermediate with the bond whole, and a new group other than water on the metal", "molecules": "ZnH₆SO₄ + 4 H₂O", "free_energy_at_25_C_kJ_per_mol": {"ωB97M-V": 0.3, "PBE0-D3(BJ)": -7.5, "r²SCAN-D4": -13.0, "LC-ωPBE-D3(BJ)": 3.2, "ωB97M-V in C-PCM": -11.1}, "energy_without_thermal_terms_by_ωB97M-V_kJ_per_mol": -73.6, "centre": "Zn2", "centre's_charge": 1.47, "centre's_neighbours": [{"atoms": "Zn2–S5", "group": "SH, which leaves", "length_ang": 2.276, "bond_order": 0.38, "charge": -0.84, "hydrogen_bonds_accepted": 0}, {"atoms": "Zn2–O3", "group": "OH₂", "length_ang": 2.075, "bond_order": 0.11, "charge": -0.86, "hydrogen_bonds_accepted": 0, "angle_from_the_leaving_atom": 113}, {"atoms": "Zn2–O4", "group": "OH₂", "length_ang": 2.082, "bond_order": 0.11, "charge": -0.84, "hydrogen_bonds_accepted": 0, "angle_from_the_leaving_atom": 115}, {"atoms": "Zn2–O7", "group": "O(O)", "length_ang": 1.981, "bond_order": 0.18, "charge": -0.7, "hydrogen_bonds_accepted": 1, "angle_from_the_leaving_atom": 123}]}, {"point": "saddle 2", "what": "Between the two ends of its descents, Zn2–O8 forms, S5–O7 forms, Zn2–S5 breaks, O6–O7 breaks and H18 moves from O8 to O6.", "unstable_mode_per_cm": "444i", "that_mode_mostly_changes": ["O6–O7", "S5–O7"], "free_energy_at_25_C_kJ_per_mol": {"ωB97M-V": 122.3, "PBE0-D3(BJ)": 99.5, "r²SCAN-D4": 53.9, "LC-ωPBE-D3(BJ)": 150.8, "ωB97M-V in C-PCM": 112.8}, "energy_without_thermal_terms_by_ωB97M-V_kJ_per_mol": 53.6, "centre": "Zn2", "centre's_charge": 1.53, "centre's_neighbours": [{"atoms": "Zn2–S5", "group": "SH(O), which leaves", "length_ang": 2.432, "bond_order": 0.21, "charge": -0.59, "hydrogen_bonds_accepted": 0}, {"atoms": "Zn2–O1", "group": "OH₂", "length_ang": 2.065, "bond_order": 0.14, "charge": -0.83, "hydrogen_bonds_accepted": 0, "angle_from_the_leaving_atom": 103}, {"atoms": "Zn2–O4", "group": "OH₂", "length_ang": 2.045, "bond_order": 0.14, "charge": -0.84, "hydrogen_bonds_accepted": 0, "angle_from_the_leaving_atom": 110}, {"atoms": "Zn2–O7", "group": "O(O)(S)", "length_ang": 2.004, "bond_order": 0.13, "charge": -0.69, "hydrogen_bonds_accepted": 1, "angle_from_the_leaving_atom": 63}, {"atoms": "Zn2–O8", "group": "OH₂", "length_ang": 2.16, "bond_order": 0.1, "charge": -0.84, "hydrogen_bonds_accepted": 0, "angle_from_the_leaving_atom": 145}], "other_changing_bonds": [{"atoms": "S5–O7", "length_ang": 2.356, "bond_order": 0.41}, {"atoms": "O6–O7", "length_ang": 1.848, "bond_order": 0.58}]}, {"point": "the products' complex", "molecules": "ZnH₆SO₄ + 4 H₂O", "free_energy_at_25_C_kJ_per_mol": {"ωB97M-V": -163.5, "PBE0-D3(BJ)": -164.1, "r²SCAN-D4": -169.8, "LC-ωPBE-D3(BJ)": -162.1, "ωB97M-V in C-PCM": -177.8}, "energy_without_thermal_terms_by_ωB97M-V_kJ_per_mol": -233.0, "centre": "Zn2", "centre's_charge": 1.54, "centre's_neighbours": [{"atoms": "Zn2–S5", "group": "SH(O), which leaves", "length_ang": 3.118, "bond_order": 0, "charge": 0.2, "hydrogen_bonds_accepted": 0}, {"atoms": "Zn2–O1", "group": "OH₂", "length_ang": 2.079, "bond_order": 0.12, "charge": -0.85, "hydrogen_bonds_accepted": 0}, {"atoms": "Zn2–O3", "group": "OH", "length_ang": 1.914, "bond_order": 0.25, "charge": -1.11, "hydrogen_bonds_accepted": 1}, {"atoms": "Zn2–O4", "group": "OH₂", "length_ang": 2.073, "bond_order": 0.12, "charge": -0.85, "hydrogen_bonds_accepted": 0}, {"atoms": "Zn2–O7", "group": "O(S)", "length_ang": 1.949, "bond_order": 0.21, "charge": -1.03, "hydrogen_bonds_accepted": 1}]}], "barrier": {"at_25_C_kJ_per_mol": {"ωB97M-V": 126.1, "PBE0-D3(BJ)": 113.2, "r²SCAN-D4": 71.3, "LC-ωPBE-D3(BJ)": 151.9, "ωB97M-V in C-PCM": 133.1}, "range_over_the_methods_kJ_per_mol": 80.6, "that_range_as_percent_of_ωB97M-V's_barrier": 64, "by_ωB97M-V_it_runs": "from the reactants' complex to saddle 2", "its_parts_by_ωB97M-V_kJ_per_mol": {"energy_in_a_vacuum": 137.6, "the_continuum": 0.4, "zero_point_energy": -11.9, "thermal_enthalpy": 0.8, "minus_T_times_entropy": -0.7}, "the_same_rise_by_the_structures'_B3LYP-D4_kJ_per_mol": 99.2}, "rates": [{"celsius": 25, "barrier_by_ωB97M-V_kJ_per_mol": 126.1, "log10_of_the_rate_per_second_with_1_mol_per_L_of_etchant": {"ωB97M-V": -9.3, "PBE0-D3(BJ)": -7.0, "r²SCAN-D4": 0.3, "LC-ωPBE-D3(BJ)": -13.8, "ωB97M-V in C-PCM": -10.5}}, {"celsius": 80, "barrier_by_ωB97M-V_kJ_per_mol": 134.9, "log10_of_the_rate_per_second_with_1_mol_per_L_of_etchant": {"ωB97M-V": -7.1, "PBE0-D3(BJ)": -3.8, "r²SCAN-D4": 2.3, "LC-ωPBE-D3(BJ)": -11.3, "ωB97M-V in C-PCM": -6.8}}], "another_path": {"mechanism": "oxidation in several steps", "points": ["the reactants' complex", {"point": "saddle 3", "what": "Between the two ends of its descents, S5–O7 forms, O6–O7 breaks and H18 moves from O7 to O6.", "unstable_mode_per_cm": "417i", "that_mode_mostly_changes": ["O6–O7", "S5–O7"], "free_energy_at_25_C_kJ_per_mol": {"ωB97M-V": 124.9, "PBE0-D3(BJ)": 93.0, "r²SCAN-D4": 49.7, "LC-ωPBE-D3(BJ)": 148.2, "ωB97M-V in C-PCM": 109.8}, "energy_without_thermal_terms_by_ωB97M-V_kJ_per_mol": 61.4, "centre": "Zn2", "centre's_charge": 1.49, "centre's_neighbours": [{"atoms": "Zn2–S5", "group": "SH(O), which leaves", "length_ang": 2.336, "bond_order": 0.31, "charge": -0.54, "hydrogen_bonds_accepted": 0}, {"atoms": "Zn2–O1", "group": "OH", "length_ang": 1.936, "bond_order": 0.21, "charge": -1.12, "hydrogen_bonds_accepted": 1, "angle_from_the_leaving_atom": 123}, {"atoms": "Zn2–O3", "group": "OH₂", "length_ang": 2.05, "bond_order": 0.12, "charge": -0.87, "hydrogen_bonds_accepted": 0, "angle_from_the_leaving_atom": 116}, {"atoms": "Zn2–O4", "group": "OH₂", "length_ang": 2.059, "bond_order": 0.12, "charge": -0.85, "hydrogen_bonds_accepted": 0, "angle_from_the_leaving_atom": 110}], "other_changing_bonds": [{"atoms": "S5–O7", "length_ang": 2.331, "bond_order": 0.35}, {"atoms": "O6–O7", "length_ang": 1.782, "bond_order": 0.65}]}, {"point": "intermediate 2", "what": "an intermediate with the bond whole, and no new group other than water on the metal, after the oxidant has split", "molecules": "ZnH₆SO₄ + 4 H₂O", "free_energy_at_25_C_kJ_per_mol": {"ωB97M-V": -146.7, "PBE0-D3(BJ)": -161.2, "r²SCAN-D4": -165.7, "LC-ωPBE-D3(BJ)": -152.4, "ωB97M-V in C-PCM": -158.6}, "energy_without_thermal_terms_by_ωB97M-V_kJ_per_mol": -220.6, "centre": "Zn2", "centre's_charge": 1.47, "centre's_neighbours": [{"atoms": "Zn2–S5", "group": "SH(O), which leaves", "length_ang": 2.378, "bond_order": 0.3, "charge": 0.3, "hydrogen_bonds_accepted": 0}, {"atoms": "Zn2–O1", "group": "OH₂", "length_ang": 2.07, "bond_order": 0.11, "charge": -0.86, "hydrogen_bonds_accepted": 0, "angle_from_the_leaving_atom": 106}, {"atoms": "Zn2–O3", "group": "OH", "length_ang": 1.924, "bond_order": 0.22, "charge": -1.12, "hydrogen_bonds_accepted": 1, "angle_from_the_leaving_atom": 128}, {"atoms": "Zn2–O4", "group": "OH₂", "length_ang": 2.052, "bond_order": 0.13, "charge": -0.86, "hydrogen_bonds_accepted": 0, "angle_from_the_leaving_atom": 108}]}, {"point": "saddle 4", "what": "Between the two ends of its descents, H18 moves from O9 to O7 and H21 moves from O1 to O9.", "unstable_mode_per_cm": "633i", "that_mode_mostly_changes": ["O9–H21", "O1–H21"], "free_energy_at_25_C_kJ_per_mol": {"ωB97M-V": -137.3, "PBE0-D3(BJ)": -156.6, "r²SCAN-D4": -162.3, "LC-ωPBE-D3(BJ)": -149.6, "ωB97M-V in C-PCM": -154.1}, "energy_without_thermal_terms_by_ωB97M-V_kJ_per_mol": -195.1, "centre": "Zn2", "centre's_charge": 1.51, "centre's_neighbours": [{"atoms": "Zn2–S5", "group": "SH(O), which leaves", "length_ang": 2.504, "bond_order": 0.18, "charge": 0.26, "hydrogen_bonds_accepted": 0}, {"atoms": "Zn2–O1", "group": "OH₂", "length_ang": 1.981, "bond_order": 0.18, "charge": -0.94, "hydrogen_bonds_accepted": 0, "angle_from_the_leaving_atom": 103}, {"atoms": "Zn2–O4", "group": "OH₂", "length_ang": 2.019, "bond_order": 0.14, "charge": -0.88, "hydrogen_bonds_accepted": 0, "angle_from_the_leaving_atom": 103}, {"atoms": "Zn2–O10", "group": "OH", "length_ang": 1.909, "bond_order": 0.24, "charge": -1.11, "hydrogen_bonds_accepted": 1, "angle_from_the_leaving_atom": 106}], "other_changing_bonds": [{"atoms": "O1–H21", "length_ang": 1.156, "bond_order": 0.48}, {"atoms": "O7–H18", "length_ang": 1.075, "bond_order": 0.58}, {"atoms": "O9–H18", "length_ang": 1.405, "bond_order": 0.28}, {"atoms": "O9–H21", "length_ang": 1.27, "bond_order": 0.38}]}, {"point": "intermediate 3", "what": "an intermediate with the bond whole, and no new group other than water on the metal, after the oxidant has split", "molecules": "ZnH₆SO₄ + 4 H₂O", "free_energy_at_25_C_kJ_per_mol": {"ωB97M-V": -142.7, "PBE0-D3(BJ)": -155.7, "r²SCAN-D4": -157.5, "LC-ωPBE-D3(BJ)": -150.8, "ωB97M-V in C-PCM": -160.6}, "energy_without_thermal_terms_by_ωB97M-V_kJ_per_mol": -208.1, "centre": "Zn2", "centre's_charge": 1.51, "centre's_neighbours": [{"atoms": "Zn2–S5", "group": "SH(O), which leaves", "length_ang": 2.562, "bond_order": 0.15, "charge": 0.25, "hydrogen_bonds_accepted": 0}, {"atoms": "Zn2–O1", "group": "OH₂", "length_ang": 2.016, "bond_order": 0.15, "charge": -0.88, "hydrogen_bonds_accepted": 0, "angle_from_the_leaving_atom": 100}, {"atoms": "Zn2–O3", "group": "OH", "length_ang": 1.907, "bond_order": 0.25, "charge": -1.1, "hydrogen_bonds_accepted": 1, "angle_from_the_leaving_atom": 118}, {"atoms": "Zn2–O4", "group": "OH", "length_ang": 1.958, "bond_order": 0.19, "charge": -1.01, "hydrogen_bonds_accepted": 2, "angle_from_the_leaving_atom": 86}]}, {"point": "saddle 5", "what": "Between the two ends of its descents, Zn2–O6 forms and Zn2–S5 breaks.", "unstable_mode_per_cm": "79i", "that_mode_mostly_changes": ["Zn2–O6"], "free_energy_at_25_C_kJ_per_mol": {"ωB97M-V": -129.8, "PBE0-D3(BJ)": -136.2, "r²SCAN-D4": -141.6, "LC-ωPBE-D3(BJ)": -133.5, "ωB97M-V in C-PCM": -143.9}, "energy_without_thermal_terms_by_ωB97M-V_kJ_per_mol": -197.5, "centre": "Zn2", "centre's_charge": 1.51, "centre's_neighbours": [{"atoms": "Zn2–S5", "group": "SH(O), which leaves", "length_ang": 2.691, "bond_order": 0.11, "charge": 0.24, "hydrogen_bonds_accepted": 0}, {"atoms": "Zn2–O1", "group": "OH", "length_ang": 1.902, "bond_order": 0.25, "charge": -1.1, "hydrogen_bonds_accepted": 1, "angle_from_the_leaving_atom": 109}, {"atoms": "Zn2–O4", "group": "OH₂", "length_ang": 2.036, "bond_order": 0.13, "charge": -0.85, "hydrogen_bonds_accepted": 0, "angle_from_the_leaving_atom": 97}, {"atoms": "Zn2–O6", "group": "OH₂", "length_ang": 2.991, "bond_order": 0, "charge": -0.82, "hydrogen_bonds_accepted": 1, "angle_from_the_leaving_atom": 162}, {"atoms": "Zn2–O9", "group": "OH", "length_ang": 1.94, "bond_order": 0.22, "charge": -1.01, "hydrogen_bonds_accepted": 2, "angle_from_the_leaving_atom": 83}]}, "the products' complex"], "barrier_at_25_C_kJ_per_mol": {"ωB97M-V": 128.7, "PBE0-D3(BJ)": 106.7, "r²SCAN-D4": 67.1, "LC-ωPBE-D3(BJ)": 149.3, "ωB97M-V in C-PCM": 130.1}}, "net_reaction": {"about": "That bond's reaction with the neutral reagent, between separate molecules in the continuum with no explicit water, each at 1 mol/L but for water, which is pure. The path's own products may differ from these, as by taking up water. Against eight measured equilibria, ωB97M-V's net reactions are 28 kJ/mol (109%) too favourable for the four in which HF replaces a borate's OH, and 6 (47%) off on average for the rest.", "smiles": "OO + [OH][Zn](<-[OH2])(<-[OH2])[SH] >> O + [OH][Zn](<-[OH2])(<-[OH2])[O]S", "free_energy_at_25_C_kJ_per_mol": {"ωB97M-V": -152.2, "PBE0-D3(BJ)": -148.4, "r²SCAN-D4": -150.2, "LC-ωPBE-D3(BJ)": -152.7, "CCSD(T)": -158.6, "ωB97M-V in C-PCM": -150.2}, "energy_without_thermal_terms_by_ωB97M-V_kJ_per_mol": -168.8}, "other_saddles_or_held_points": {"about": "These are the structures' own B3LYP-D4 energies, with no thermal terms, above the reactants' complex. None is on the paths above.", "list": [{"between": ["an intermediate with the bond whole, and no new group other than water on the metal, after the oxidant has split", "an intermediate with the bond whole, after the oxidant has split"], "is_a_saddle": true, "energy_kJ_per_mol": -106.7, "changing_bonds_ang": ["Zn–O 3.21"]}, {"between": ["the products' complex", "intermediate 2"], "is_a_saddle": true, "energy_kJ_per_mol": -94.3, "changing_bonds_ang": ["Zn–S 2.72", "O–H 1.11", "O–H 1.33", "O–H 1.47", "O–H 1.05"]}, {"between": ["the products' complex", "an intermediate with the bond whole, and no new group other than water on the metal, after the oxidant has split"], "is_a_saddle": true, "energy_kJ_per_mol": -81.4, "changing_bonds_ang": ["Zn–S 2.64", "Zn–O 2.12"]}, {"between": ["intermediate 2", "an intermediate with the bond whole, and no new group other than water on the metal, after the oxidant has split"], "is_a_saddle": true, "energy_kJ_per_mol": -37.5, "changing_bonds_ang": ["S–H 1.67", "O–H 1.22", "O–H 1.03", "O–H 1.54"]}, {"between": ["the reactants' complex", "intermediate 3"], "is_a_saddle": true, "energy_kJ_per_mol": 110.1, "changing_bonds_ang": ["S–O 2.33", "O–O 1.79"]}, {"between": ["the reactants' complex", "an intermediate with the bond whole, and no new group other than water on the metal, after the oxidant has split"], "is_a_saddle": true, "energy_kJ_per_mol": 110.8, "changing_bonds_ang": ["S–O 2.27", "O–O 1.84"]}]}, "starts_in_the_search": 9259, "series": ["Zn(OH)(H₂O)₂ bound to a chalcogen, in which what changes is the group that leaves", "Zn(OH)(H₂O)₂–SH with each etchant"], "structures_ang": {"the separate cluster": ["O 1.222 1.195 1.432", "Zn 0.555 -0.050 0.150", "O -1.248 -0.610 1.148", "O -0.659 1.051 -1.223", "S 1.553 -1.743 -0.993", "H 2.184 1.270 1.370", "H -1.761 -1.293 0.685", "H -1.098 -0.965 2.040", "H -1.018 1.875 -0.853", "H -0.192 1.317 -2.032", "H 0.461 -2.047 -1.723"], "the reactants' complex": ["O -1.332 0.325 -1.515", "Zn -1.503 1.199 0.378", "O -1.400 -0.621 1.446", "O 0.322 1.865 0.610", "S -3.461 2.271 0.813", "O 1.939 1.553 -1.386", "O 1.319 0.461 -2.097", "O 1.652 -1.636 -0.438", "O 1.292 -0.236 1.855", "O -1.015 -2.287 -0.688", "H -0.396 0.460 -1.817", "H -0.492 -0.643 1.830", "H -1.399 -1.361 0.792", "H -1.266 -3.192 -0.926", "H 0.356 2.748 1.006", "H -3.075 3.452 0.289", "H 1.292 1.721 -0.613", "H -1.397 -0.652 -1.404", "H 1.653 -1.201 0.454", "H 2.438 -2.203 -0.468", "H 1.554 -0.338 -1.547", "H 1.893 -0.091 2.600", "H -0.029 -2.261 -0.658", "H 1.054 0.667 1.482"], "saddle 1": ["O 1.629 0.053 -0.421", "Zn -0.104 1.054 -1.038", "O -0.474 -0.525 -2.457", "O -1.768 0.351 -0.016", "S -0.016 2.978 -2.260", "O 1.686 2.136 1.328", "O 0.266 2.125 1.036", "O -0.623 -2.753 -0.972", "O 0.575 -1.763 1.276", "O -0.683 0.272 2.293", "H 1.354 -0.694 0.175", "H -0.531 -1.394 -1.969", "H 0.248 -0.626 -3.097", "H -1.499 0.244 0.966", "H -2.043 -0.528 -0.320", "H 1.939 3.041 1.074", "H 0.088 -1.061 1.816", "H -0.145 2.391 -3.467", "H 2.038 0.709 0.184", "H -1.531 -3.037 -0.786", "H 1.106 -2.283 1.897", "H -0.251 -2.471 -0.100", "H -1.137 0.436 3.131", "H -0.124 1.345 1.727"], "intermediate 1": ["O -0.709 -2.913 -1.183", "Zn -1.537 0.770 -0.446", "O -1.413 -1.009 0.616", "O -1.289 1.962 1.244", "S -3.537 1.027 -1.500", "O 0.976 2.029 -1.128", "O 0.195 0.830 -1.407", "O 1.539 -1.351 -1.055", "O 1.162 -1.068 1.599", "O 1.326 1.620 1.613", "H -1.138 -2.840 -2.050", "H -0.570 -1.036 1.131", "H -1.306 -1.751 -0.037", "H -0.328 1.957 1.508", "H -1.529 2.891 1.104", "H -3.013 1.583 -2.611", "H 1.225 1.921 -0.181", "H 0.161 -2.456 -1.284", "H 2.353 -1.372 -1.578", "H 1.481 -1.289 0.686", "H 1.088 -0.457 -1.238", "H 1.544 -1.728 2.197", "H 1.927 2.039 2.246", "H 1.391 0.641 1.752"], "saddle 2": ["O 0.273 -2.437 -0.630", "Zn 0.525 -0.394 -0.800", "O 2.552 2.511 -0.309", "O 2.382 0.143 -1.468", "S -1.153 0.229 -2.445", "O 0.309 2.045 1.038", "O -0.472 1.313 -0.468", "O 1.039 -0.415 1.298", "O -1.632 -2.379 1.195", "O -2.395 0.228 1.039", "H -0.478 -2.539 0.032", "H 2.455 3.236 -0.944", "H 1.689 2.479 0.197", "H 3.105 -0.429 -1.163", "H 2.552 1.053 -1.070", "H -2.122 -0.537 -1.904", "H -0.430 2.591 1.345", "H 0.717 0.520 1.471", "H -0.035 -2.851 -1.452", "H 0.458 -1.002 1.807", "H -2.406 -2.947 1.059", "H -1.970 -1.445 1.130", "H -1.717 0.674 0.447", "H -3.246 0.353 0.593"], "the products' complex": ["O -0.230 -1.412 -0.380", "Zn 1.153 0.098 -0.742", "O 1.093 0.143 -2.655", "O 0.214 1.754 0.078", "S 3.283 -1.609 0.764", "O 0.986 0.773 2.577", "O 2.515 -0.149 0.629", "O -1.086 -0.953 2.113", "O -2.298 1.545 -0.828", "O -1.506 -0.333 -2.652", "H -0.631 -1.301 0.527", "H -0.540 -0.113 -2.829", "H 1.396 0.993 -3.004", "H -0.755 1.729 -0.162", "H 0.278 1.674 1.054", "H 2.286 -2.372 1.281", "H 1.406 1.103 3.384", "H 1.711 0.412 1.990", "H -1.052 -1.729 2.694", "H -0.357 -0.362 2.423", "H -2.891 1.108 -0.198", "H -2.123 0.868 -1.528", "H -1.906 -0.570 -3.501", "H -0.946 -1.299 -1.037"], "saddle 3": ["O 1.224 -1.997 -2.270", "Zn 0.473 -1.315 -0.620", "O 0.234 0.648 -1.160", "O 1.996 -0.995 0.728", "S -1.340 -2.321 0.456", "O -1.167 1.324 2.343", "O -1.274 -0.300 1.615", "O -1.573 2.361 -0.126", "O 1.483 0.923 2.462", "O 0.653 0.086 -3.795", "H 0.830 -2.848 -2.511", "H 0.247 0.695 -2.146", "H -0.491 1.239 -0.819", "H 2.236 -1.777 1.250", "H 1.803 -0.264 1.393", "H -0.611 -2.857 1.454", "H -1.711 1.179 3.136", "H -2.122 -0.098 1.179", "H -2.487 2.215 -0.413", "H -1.554 2.093 0.827", "H 1.916 1.756 2.219", "H 0.507 1.125 2.472", "H 0.862 -0.789 -3.341", "H -0.134 -0.084 -4.333"], "intermediate 2": ["O -0.448 -1.597 -0.229", "Zn 1.102 -0.362 -0.825", "O 0.800 -0.340 -2.725", "O 0.519 1.420 0.010", "S 3.034 -1.131 0.330", "O 0.899 0.694 2.569", "O 2.744 -0.993 1.880", "O -1.307 -0.846 2.182", "O -2.057 1.612 -0.722", "O -1.801 -0.523 -2.411", "H -0.812 -1.354 0.670", "H -0.845 -0.425 -2.715", "H 1.151 0.464 -3.134", "H -0.443 1.570 -0.210", "H 0.584 1.337 0.997", "H 3.781 -0.029 0.015", "H 1.181 1.236 3.321", "H 1.662 0.057 2.357", "H -1.342 -1.570 2.825", "H -0.547 -0.279 2.467", "H -2.084 0.892 -1.400", "H -2.283 2.423 -1.200", "H -2.318 -0.821 -3.174", "H -1.169 -1.435 -0.877"], "saddle 4": ["O -1.908 -1.526 0.707", "Zn -0.394 -0.294 1.048", "O -1.806 0.589 -2.376", "O -0.765 1.366 -0.039", "S 1.485 -1.385 -0.197", "O 2.462 1.607 2.196", "O 0.958 -1.901 -1.653", "O 1.562 2.664 -0.135", "O -1.518 -1.958 -1.638", "O 0.307 0.190 2.756", "H -2.770 -1.106 0.851", "H -1.751 -0.396 -2.228", "H -1.115 1.151 -0.951", "H 0.460 -0.586 3.316", "H -1.242 0.765 -3.144", "H 1.465 -2.539 0.523", "H 3.201 0.997 2.053", "H -0.114 -1.973 -1.674", "H 1.950 2.322 0.715", "H 0.061 1.917 -0.148", "H -1.819 -1.788 -0.416", "H -1.905 -2.770 -1.996", "H 1.682 1.026 2.457", "H 1.512 3.626 -0.026"], "intermediate 3": ["O -0.722 -1.305 0.247", "Zn 0.839 -0.402 -0.654", "O 0.776 -0.477 -2.558", "O 1.364 1.206 0.332", "S 2.784 -1.570 0.538", "O -0.035 1.870 2.480", "O 3.146 -0.229 1.425", "O -0.786 -0.710 2.846", "O -2.947 -0.502 -0.993", "O -1.672 0.211 -3.271", "H -0.770 -1.118 1.229", "H -0.723 -0.032 -3.032", "H 0.918 -1.382 -2.872", "H 0.469 1.700 1.630", "H 1.701 1.906 -0.246", "H 3.661 -1.433 -0.492", "H -0.796 2.412 2.224", "H 2.516 0.509 1.065", "H -0.074 -1.155 3.331", "H -0.519 0.246 2.806", "H -3.343 0.279 -0.577", "H -2.543 -0.172 -1.841", "H -1.653 1.160 -3.466", "H -1.591 -1.014 -0.153"], "saddle 5": ["O 1.965 -1.143 -1.399", "Zn 0.239 -0.525 -0.889", "O -1.697 0.046 2.061", "O 0.479 1.436 -0.396", "S -1.217 -0.117 -3.116", "O 1.080 -0.668 1.978", "O -2.518 -0.914 -2.479", "O -1.726 2.370 0.686", "O -1.403 -1.319 -0.231", "O 3.480 -0.468 0.651", "H 3.796 0.435 0.491", "H -0.342 1.887 -0.029", "H -1.536 1.164 -2.796", "H -0.751 -0.008 2.296", "H -1.288 -2.263 -0.050", "H -1.607 3.137 1.266", "H 1.048 -1.609 2.205", "H -1.800 1.584 1.294", "H 2.976 -0.725 -0.182", "H 1.972 -2.099 -1.555", "H -2.230 -1.160 -1.521", "H 1.983 -0.535 1.597", "H 0.815 1.998 -1.112", "H -1.719 -0.505 1.231"]}, "run_times": ["search by a learned potential (OrbMol-v2) plus a model of solvation, 2 runs (24 atoms): 432 to 701 s each on 32 vCPUs (AMD EPYC).", "convergence of saddles, with the descents to their ends, by B3LYP-D4 in C-PCM water, in PySCF, 19 runs (24 atoms): 127 to 1,453 s each on 8 vCPUs (AMD EPYC, Intel Xeon).", "relaxation of the lowest candidates by B3LYP-D4 in C-PCM water, in PySCF, 6 runs (24 atoms): 185 to 492 s each on 8 vCPUs (AMD EPYC, Intel Xeon).", "vibrations by B3LYP-D4 in C-PCM water, in PySCF, 15 runs (24 atoms): 555 to 1,609 s each on 16 vCPUs (AMD EPYC, Intel Xeon).", "def2-TZVPD single points in PySCF, in four functionals in SMD water, and in ωB97M-V also in C-PCM and a vacuum, 25 runs (3 to 24 atoms): 18 to 1,137 s each on 4 vCPUs (AMD EPYC, Intel Xeon).", "search by a learned potential (OrbMol-v2) plus a model of solvation, 6 runs (11 to 24 atoms): 79 to 3,001 s each on 16 vCPUs (AMD EPYC, Intel Xeon).", "relaxation of the lowest candidates by B3LYP-D4 in C-PCM water, in PySCF, 5 runs (3 to 13 atoms): 17 to 260 s each on 4 vCPUs (AMD EPYC).", "vibrations by B3LYP-D4 in C-PCM water, in PySCF, 5 runs (3 to 13 atoms): 7 to 297 s each on 4 vCPUs (AMD EPYC, Intel Xeon).", "search by a learned potential (OrbMol-v2) plus a model of solvation, 2 runs (3 to 4 atoms): 10 to 60 s each on 4 vCPUs (AMD EPYC)."]}